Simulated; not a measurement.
{"formula": "EuAu2Ge2", "space_group": "I4/mmm", "property": "plasma frequency and Fermi velocity", "method": {"name": "r²SCAN", "program": "The DFT code and BoltzTraP2 26.3.1", "known_error": "In our tests on 28 metals, its plasma frequencies missed the measured ones by 13% in the median and were mostly too high, most of all in the magnets Fe and FeSn, at 1.7 and 2.6 times the measured."}, "notes": ["BoltzTraP2 interpolated the bands from 2186 irreducible k-points. The sums over the Fermi surface are at 300 K, without spin–orbit coupling, averaged over magnetic domains. The plasma frequency is Drude's, unscreened. All electrons are taken to have one mean free path λ, which isn't calculated. Correlations that make electrons heavier are left out.", "These are the figures of the magnetic order that is given, and can change much with that order.", "The remaining notes are on the crystal's structure and ground state.", "r²SCAN puts Eu's filled 4f levels too high, which narrows the gap of a compound of divalent Eu or closes it, and its volume can be 5% too small.", "r²SCAN can choose the wrong magnetic order in a metal."], "values": {"plasma_frequency_eV": 4.61, "rms_fermi_velocity_1e5_m_per_s": 6.39, "resistivity_times_mean_free_path_1e-16_ohm_m2": 15.2, "lowest_plasma_frequency_eV": 4.25, "highest_plasma_frequency_eV": 5.26, "resistivity_times_mean_free_path_along_best_axis_1e-16_ohm_m2": 12.0, "resistivity_times_mean_free_path_along_worst_axis_1e-16_ohm_m2": 17.5}, "structure": {"cell": {"a": 4.477, "c": 10.39}, "sites": [["Eu", "2a", 0, 0, 0], ["Au", "4d", 0, 0.5, 0.25], ["Ge", "4e", 0, 0, 0.3817]], "relaxed_in": "r²SCAN", "starting_structure": "a calculated one from the Materials Project"}, "ground_state": {"method": "r²SCAN", "program": "dft", "energy_above_hull_meV_per_atom": 0, "magnetic_order": "antiferromagnetic"}, "notes_on_the_results": {"notes": ["The plasma frequency is 4.25 eV in the ab plane and 5.26 along c, with a root mean square of 4.61. On their own k-mesh, these sums have 0.42 states per eV and atom at the Fermi level.", "The resistivity times λ is 17.5 × 10⁻¹⁶ Ω m² in the ab plane and 12.0 along c, with a harmonic mean of 15.2.", "The remaining notes are on the crystal's structure and ground state.", "Spin–orbit coupling takes the ground state's density of states at the Fermi level from 0.44 to 0.55 per eV per atom."]}, "run_times": {"this_property": ["r²SCAN single point with band energies, 11 runs (10 atoms, 512 k-points, spin-polarised): from 28 s (bands at 125 k-points) to 62 s (bands at 547 k-points) on 16 vCPUs (AMD EPYC), summing to 8.8 min.", "BoltzTraP2, band interpolation and Boltzmann transport, 4 runs (10 atoms, 24 bands): from 17 s (125 irreducible k-points) to 42 s (2,186 irreducible k-points) on 4 vCPUs (AMD EPYC), summing to 98 s.", "Together these used 2.5 vCPU-hours."]}}